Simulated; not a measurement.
{"material": "amorphous Si₆₈Y₂₄Sr₈ oxide", "family": "silicate glasses and oxynitrides", "design": {"base": "Si", "second": "Y", "second_percent": 24, "third": "Sr", "third_percent": 8, "fourth": null, "fourth_percent": 0, "nitrogen": 0}, "nominal_atomic_percent": {"O": 64.29, "Si": 24.29, "Sr": 2.86, "Y": 8.57}, "method": "One cell of this glass, which learned potentials quenched from the melt and DFT then relaxed. One cell's values scatter about the glass's. Springs kept the hot anions from pairing. So fast a quench leaves more disorder than a real glass has, and the composition may really crystallise or unmix. VASP then calculated the cells in r²SCAN+rVV10 at one k-point, without spin. A cell counts as relaxed if no force is over 0.15 eV/Å. A learned potential proposes how the ions follow a strain or a field, and directions in which it slides are pinned. That can leave one cell's modulus a fifth too high. The moduli are Voigt's averages, an upper bound. Neighbours are counted within 1.32 times the cation's usual distance to its three nearest anions, and their means are over the cations. The mean bond length averages each kind of bond's median. The formation energy is from the elements' crystals and molecules, whose runs had their own cutoff and k-meshes, with no correction. The electrons' responses are plain r²SCAN's. The spectrum is of independent electrons on a finer mesh, with the empty bands raised by HSE06's shift. Tauc's line is fitted where α is 30,000 to 200,000 per cm, and no gap is given where it ends well below the cells' lowest transitions. The index is at 633 nm, from ε∞ in a finite field, with that spectrum's dispersion.", "check_against_measurements": {"summary": "Against measurements on dense films and bulk glasses of oxides and oxynitrides, this method's mean error, and its root-mean-square error in a change, were: density 1% low and 5% (45 cases); Young's modulus 18% low and 21% (29 cases); index 1% high and 3% (34 cases); dielectric constant κ 3% low and 37% (76 cases); Tauc gap 13% low and 23% (31 cases, and 1 with no value). Over amorphous materials of all sorts, they were 1% high and 2% for 50 bond lengths, and 1% high and 13% for 53 coordination numbers. No formation energy or thermal conductivity was compared.", "properties": {"density": {"bar": "met", "least_change_taken_as_resolved": "12%"}, "Young's modulus": {"bar": "missed, with an error in a change of 21% (23% among films), against a bar of 11% and 64% for predicting no change", "least_change_taken_as_resolved": "26%"}, "refractive index": {"bar": "missed, with an error in a change of 4.1% among films, against a bar of 3.5% and 19% for predicting no change", "least_change_taken_as_resolved": "7%"}, "dielectric constant κ": {"bar": "missed, with an error in a change of 37% (45% among films), against a bar of 15% and 90% for predicting no change", "least_change_taken_as_resolved": "45%"}, "Tauc gap": {"bar": "missed, with an error in a change of 23%, against a bar of 9% and 39% for predicting no change", "least_change_taken_as_resolved": "26%"}, "mean bond length": {"bar": "missed, with an error in a change of 2.7% among films, against a bar of 2% and 22% for predicting no change", "least_change_taken_as_resolved": "4%"}, "mean coordination number": {"bar": "missed, with an error in a change of 13% (15% among films), against a bar of 10% and 69% for predicting no change", "least_change_taken_as_resolved": "17%"}}}, "atoms_in_the_cell": {"O": 63, "Si": 24, "Sr": 3, "Y": 8}, "density_g_per_cm3": 3.097, "youngs_modulus_gpa": 63.958, "mean_coordination": 4.543, "mean_bond_length_angstrom": 1.91, "formation_energy_ev_per_atom": -3.186, "bulk_modulus_gpa": 42.974, "shear_modulus_gpa": 25.543, "failures": [], "structure_from_the_learned_potential": {"cubic_cell_side_angstrom": 11.275, "positions_angstrom": {"O": [[6.137, 9.812, 4.589], [9.513, 3.435, 0.57], [0.954, 5.045, 4.529], [2.414, 1.063, 3.04], [10.033, 8.876, 3.733], [4.947, 6.222, 0.465], [6.388, 0.964, 3.851], [6.066, 5.865, 4.664], [8.134, 10.653, 3.397], [7.284, 6.677, 1.742], [3.624, 1.616, 7.478], [4.623, 2.772, 3.625], [10.672, 6.511, 10.779], [8.278, 8.29, 8.216], [9.807, 10.783, 5.612], [7.911, 2.473, 10.004], [2.534, 2.552, 5.093], [3.443, 5.794, 5.027], [9.156, 2.234, 5.423], [10.263, 8.316, 6.363], [1.436, 5.852, 6.874], [3.94, 2.389, 10.033], [1.418, 6.437, 1.607], [9.847, 10.853, 10.247], [7.816, 0.873, 7.76], [4.852, 7.849, 5.817], [5.96, 2.71, 8.32], [5.29, 0.324, 9.1], [0.348, 4.603, 9.052], [7.286, 10.831, 10.974], [4.382, 3.936, 6.6], [3.088, 11.171, 11.153], [0.288, 9.386, 0.303], [6.368, 6.454, 8.012], [0.828, 9.96, 5.046], [7.151, 3.444, 3.099], [9.047, 0.97, 1.096], [10.806, 11.138, 2.789], [9.035, 4.774, 9.699], [1.692, 7.643, 4.878], [10.711, 3.894, 6.674], [4.381, 7.495, 3.233], [5.701, 1.973, 1.424], [5.238, 10.324, 6.793], [1.816, 3.307, 7.448], [1.188, 10.619, 9.563], [5.643, 10.344, 2.006], [9.142, 9.642, 1.275], [7.019, 4.631, 0.079], [7.142, 7.186, 10.422], [2.546, 3.587, 2.388], [10.701, 2.65, 2.691], [10.768, 8.809, 8.928], [9.989, 5.875, 2.577], [3.403, 9.836, 4.917], [2.837, 8.603, 10.856], [8.439, 4.875, 5.497], [5.898, 8.964, 8.978], [2.014, 9.22, 2.716], [8.157, 3.481, 7.511], [10.144, 6.425, 8.116], [0.298, 1.586, 0.45], [3.446, 9.931, 8.68]], "Si": [[3.028, 2.494, 3.474], [9.835, 7.993, 7.898], [9.177, 3.648, 6.199], [6.489, 10.679, 3.269], [11.108, 9.845, 10.107], [4.842, 9.413, 5.497], [2.655, 9.971, 10.102], [4.704, 6.73, 4.579], [0.716, 4.53, 7.448], [3.177, 2.938, 6.555], [7.541, 2.268, 8.441], [10.235, 2.097, 1.25], [6.044, 2.339, 2.97], [2.059, 9.12, 4.327], [9.552, 10.149, 2.775], [10.385, 5.63, 9.518], [8.766, 10.907, 0.193], [6.908, 7.666, 8.89], [8.344, 3.841, 10.801], [5.008, 10.134, 8.372], [6.575, 6.279, 0.385], [10.564, 9.421, 5.235], [1.875, 6.082, 5.29], [4.663, 1.823, 8.722]], "Sr": [[0.145, 1.362, 4.664], [4.402, 3.899, 0.664], [1.509, 1.898, 9.674]], "Y": [[6.336, 4.891, 6.639], [0.517, 4.641, 2.549], [5.37, 0.24, 0.232], [7.99, 5.408, 3.329], [1.414, 11.085, 1.577], [3.248, 7.529, 1.411], [10.781, 7.475, 1.365], [7.944, 0.468, 5.684]]}}, "structure_relaxed_by_dft": {"cubic_cell_side_angstrom": 11.251, "positions_angstrom": {"O": [[6.124, 9.776, 4.562], [9.487, 3.432, 0.594], [0.94, 5.026, 4.513], [2.428, 1.046, 3.033], [10.005, 8.847, 3.703], [4.942, 6.232, 0.469], [6.369, 0.963, 3.836], [6.057, 5.838, 4.663], [8.108, 10.627, 3.364], [7.266, 6.685, 1.767], [3.629, 1.595, 7.441], [4.616, 2.773, 3.635], [10.66, 6.51, 10.763], [8.263, 8.269, 8.191], [9.759, 10.74, 5.589], [7.885, 2.467, 10.003], [2.515, 2.549, 5.081], [3.432, 5.77, 5.014], [9.123, 2.215, 5.423], [10.235, 8.269, 6.326], [1.441, 5.833, 6.865], [3.929, 2.396, 10.005], [1.437, 6.422, 1.607], [9.816, 10.838, 10.203], [7.799, 0.856, 7.752], [4.849, 7.824, 5.818], [5.955, 2.711, 8.293], [5.284, 0.333, 9.078], [0.356, 4.583, 9.056], [7.253, 10.808, 10.94], [4.373, 3.927, 6.589], [3.071, 11.163, 11.111], [0.294, 9.378, 0.283], [6.356, 6.425, 8.027], [0.817, 9.94, 5.031], [7.152, 3.445, 3.1], [9.019, 0.961, 1.098], [10.782, 11.11, 2.771], [9.017, 4.763, 9.691], [1.682, 7.624, 4.87], [10.701, 3.859, 6.681], [4.37, 7.488, 3.24], [5.676, 1.992, 1.417], [5.25, 10.313, 6.767], [1.826, 3.291, 7.452], [1.183, 10.612, 9.516], [5.6, 10.329, 1.988], [9.121, 9.613, 1.247], [7.001, 4.638, 0.096], [7.149, 7.194, 10.42], [2.539, 3.576, 2.379], [10.67, 2.633, 2.709], [10.755, 8.796, 8.883], [9.984, 5.876, 2.569], [3.395, 9.811, 4.911], [2.832, 8.593, 10.823], [8.439, 4.866, 5.5], [5.886, 8.947, 8.96], [1.997, 9.196, 2.703], [8.158, 3.465, 7.516], [10.131, 6.401, 8.099], [0.293, 1.587, 0.456], [3.443, 9.918, 8.64]], "Si": [[3.023, 2.485, 3.472], [9.817, 7.966, 7.868], [9.165, 3.63, 6.2], [6.463, 10.653, 3.248], [11.082, 9.835, 10.063], [4.839, 9.386, 5.483], [2.646, 9.958, 10.059], [4.697, 6.705, 4.579], [0.724, 4.512, 7.449], [3.17, 2.927, 6.538], [7.531, 2.254, 8.435], [10.205, 2.087, 1.264], [6.034, 2.348, 2.964], [2.052, 9.099, 4.317], [9.524, 10.126, 2.747], [10.368, 5.617, 9.511], [8.737, 10.883, 0.177], [6.899, 7.653, 8.883], [8.32, 3.838, 10.797], [5.009, 10.12, 8.346], [6.572, 6.287, 0.401], [10.531, 9.386, 5.207], [1.864, 6.06, 5.277], [4.653, 1.826, 8.693]], "Sr": [[0.127, 1.35, 4.659], [4.367, 3.919, 0.656], [1.495, 1.904, 9.664]], "Y": [[6.325, 4.875, 6.648], [0.514, 4.625, 2.521], [5.344, 0.259, 0.224], [7.993, 5.416, 3.343], [1.417, 11.064, 1.568], [3.258, 7.522, 1.402], [10.786, 7.477, 1.378], [7.901, 0.451, 5.676]]}}, "run_times": ["melt and quench on the learned potential PET-MAD-S 1.6 (with VASP's single points, to correct its pressure), 6 runs (98 to 101 atoms): 3,985 to 6,358 s each on 4 vCPUs (AMD EPYC, Intel Xeon).", "r²SCAN+rVV10 relaxation in VASP, 6 runs (98 to 101 atoms): 457 to 1,000 s each on 16 vCPUs (AMD EPYC).", "r²SCAN response to a field in VASP, 4 runs (98 to 101 atoms): 1,630 to 2,625 s each on 16 vCPUs (AMD EPYC).", "r²SCAN+rVV10 force constants in VASP, 4 runs (98 to 101 atoms): 427 to 817 s each on 16 vCPUs (AMD EPYC, Intel Xeon).", "r²SCAN+rVV10 elastic constants in VASP, 6 runs (98 to 101 atoms): 769 to 1,389 s each on 16 vCPUs (AMD EPYC, Intel Xeon).", "HSE06 levels in VASP, 4 runs (98 to 101 atoms): 196 to 261 s each on 16 vCPUs (AMD EPYC, Intel Xeon).", "r²SCAN optical spectrum in VASP, 4 runs (98 to 101 atoms): 374 to 910 s each on 16 vCPUs (AMD EPYC, Intel Xeon)."]}